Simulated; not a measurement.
{"formula": "C7H8O2S", "space_group": "P-1", "property": "refractive index and optical absorption", "method": {"name": "r²SCAN+rVV10 by independent particles, moved to HSE06's gap, without excitons, local fields, phonons or spin–orbit coupling", "program": "dft", "known_error": "In our tests on three crystals of molecules or rare-gas atoms the refractive index was 6 to 9% too high, partly because their relaxed cells are denser than the measured ones."}, "notes": ["Local fields, which are strong in a molecule or a molecular ion, would lower the index most along its bonds, and can halve the birefringence, though they hardly changed a carbonate's.", "The onsets rest on HSE06's gap, which is too narrow in such crystals, and leave out excitons, which lower a real edge and so take back much of that error, or reverse it. In our two tests, that gap lay 0.3 and 0.4 eV above the measured edge of absorption.", "Coordinates of k are in the reciprocal axes of the conventional cell.", "The remaining notes are on the crystal's structure and ground state.", "In a crystal of molecules, the gap in r²SCAN+rVV10 was typically 35 to 45% narrower than by G₀W₀ in our tests."], "values": {"refractive_index_at_long_wavelengths": 1.82, "electronic_permittivity": 3.33, "refractive_index_at_589_nm": 1.89, "refractive_index_at_589_nm_by_polarisation": {"nearly perpendicular to the ac plane": 1.58, "at 3° from a": 1.93, "at 24° from c": 2.13}, "birefringence_at_long_wavelengths": 0.461, "birefringence_at_589_nm": 0.559, "abbe_number": 15, "onset_of_direct_absorption_at_1_per_μm_eV": 3.6, "onset_above_band_gap_eV": 0.05, "onset_of_direct_absorption_at_10_per_μm_eV": 3.85, "direct_absorption_at_589_nm_per_μm": 0, "efficiency_of_an_ideal_solar_cell_0.5_μm_thick_by_direct_absorption_percent": 0.8}, "structure": {"cell": {"a": 7.462, "b": 7.532, "c": 7.836, "alpha": 61.42, "beta": 63.9, "gamma": 89.05}, "sites": [["C", "2i", 0.0115, 0.2708, 0.0064], ["C", "2i", 0.0465, 0.7486, 0.1383], ["C", "2i", 0.0488, 0.7695, 0.427], ["C", "2i", 0.0682, 0.2403, 0.6717], ["C", "2i", 0.2353, 0.3063, 0.9406], ["C", "2i", 0.2481, 0.765, 0.3121], ["C", "2i", 0.3656, 0.2109, 0.412], ["H", "2i", -0.0078, 0.7753, 0.5766], ["H", "2i", 0.257, 0.3544, 0.0422], ["H", "2i", 0.2837, 0.1616, 0.9674], ["H", "2i", 0.2842, 0.0663, 0.4508], ["H", "2i", 0.3304, 0.4242, 0.764], ["H", "2i", 0.37, 0.3443, 0.2655], ["H", "2i", 0.3688, 0.7683, 0.3523], ["H", "2i", 0.522, 0.2049, 0.3809], ["O", "2i", 0.1199, 0.7401, 0.8213], ["O", "2i", 0.267, 0.2372, 0.5993], ["S", "2i", 0.2981, 0.7534, 0.0839]], "relaxed_in": "r²SCAN+rVV10", "starting_structure": "a measured one from the Crystallography Open Database"}, "ground_state": {"method": "r²SCAN+rVV10", "program": "dft", "energy_above_hull_meV_per_atom": 213, "magnetic_order": "none"}, "notes_on_the_results": {"notes": ["Every transition is moved up by 0.76 eV, which makes the least direct gap 3.60 eV, as in HSE06. The band gap in HSE06 is 3.55 eV, and without phonons nothing is absorbed between the two.", "The transition across r²SCAN+rVV10's least direct gap, at a point near k = (0.09, −0.2, 0.25), is weak: its Kane energy 2|p|²/m is 0.19 eV, as a mean over polarisations. The first transition at that point whose mean Kane energy is 1 eV or more lies 1.18 eV higher.", "Some polarisation reaches 1 per μm at 3.60 eV, and at 3.87 eV all of them do, a spread of 0.28 eV. The first polarisation lies at 15° from c and the last at 43° from b, 87° apart.", "Up to 11 eV, the mean ε₂, smoothed by 0.1 eV, has peaks of 5.4 at 4.1 eV, 1.9 at 4.8 eV, 3.0 at 6.7 eV and 2.1 at 9.3 eV.", "The remaining notes are on the crystal's structure and ground state.", "Its volume ends 9% smaller than in the measured structure from which it began. The calculation leaves out thermal and zero-point expansion."]}, "run_times": {"this_property": ["HSE06 single point with band energies (36 atoms, 3×3×3 k-mesh, bands at 9 k-points): 24 s on 16 vCPUs (AMD EPYC).", "r²SCAN+rVV10 single point with independent-particle optics (36 atoms, 48 k-points, 12-point k-mesh for the optics, 139 bands, k·p interpolation between the k-points): 24 s on 16 vCPUs (AMD EPYC).", "r²SCAN+rVV10 single point with independent-particle optics (36 atoms, 48 k-points, 1 k-point for the optics, 50 empty bands): 20 s on 16 vCPUs (AMD EPYC).", "Together these used 18 vCPU-minutes."]}}